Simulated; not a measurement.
{"formula": "K3NaBr4", "space_group": "Cmmm", "property": "effective masses", "method": {"name": "r²SCAN+rVV10 without spin–orbit coupling or phonons, as the bare bands' conductivity masses, averaged over each edge's carriers at 300 K", "program": "The DFT code and BoltzTraP2 26.3.1", "known_error": "In our tests against HSE06 with spin–orbit coupling, r²SCAN's mean masses were 8% off for the electrons of 12 semiconductors and 13% off for the holes of nine, which were mostly too light."}, "notes": ["A carrier's mass is the harmonic mean over directions.", "The distance to the next band is the least at one k-point, among the states within 0.1 eV of the edge.", "The remaining notes are on the crystal's structure and ground state.", "The gap of a halide in r²SCAN+rVV10 is typically 25 to 35% too narrow, by our tests."], "structure": {"cell": {"a": 9.059, "b": 12.775, "c": 4.511}, "sites": [["K", "2a", 0, 0, 0], ["K", "4f", 0.25, 0.25, 0.5], ["Na", "2b", 0.5, 0, 0], ["Br", "4h", 0.2673, 0, 0.5], ["Br", "4i", 0, 0.2599, 0]], "relaxed_in": "r²SCAN+rVV10", "starting_structure": "a calculated one from the Alexandria database"}, "values": {"electron_mass_mₑ": 0.38, "electron_density_of_states_mass_mₑ": 0.37, "effective_density_of_conduction_states_at_300_K_per_cm3": 5.7e+18, "conduction_bottom_at": "Γ", "distance_to_the_next_conduction_band_eV": 1.34, "hole_mass_mₑ": 3.0, "hole_masses_by_direction_mₑ": {"along c": 3.0, "along a": 3.0, "along b": 3.1}, "hole_density_of_states_mass_mₑ": 5.0, "effective_density_of_valence_states_at_300_K_per_cm3": 2.8e+20, "valence_top_at": "Γ", "distance_to_the_next_valence_band_eV": 0.0}, "ground_state": {"method": "r²SCAN+rVV10", "program": "dft", "energy_above_hull_meV_per_atom": 17, "magnetic_order": "none"}, "notes_on_the_results": {"notes": ["Three bands meet at the valence top, to within 5 meV."]}, "run_times": {"this_property": ["r²SCAN+rVV10 single point with band energies, 2 runs (8 atoms, 32 k-points): 6 s (bands at 25 k-points) and 12 s (bands at 48 k-points) on 4 vCPUs (AMD EPYC).", "r²SCAN+rVV10 single point with band energies, 4 runs (8 atoms, 32 k-points): from 5 s (bands at 159 k-points) to 14 s (bands at 320 k-points) on 16 vCPUs (Intel Xeon), summing to 38 s.", "BoltzTraP2, band interpolation and Boltzmann transport (8 atoms, 10 bands, 375 irreducible k-points): 19 s on 4 vCPUs (AMD EPYC).", "Together these used 13 vCPU-minutes."]}}